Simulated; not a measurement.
{"formula": "ZnGaCrO4", "space_group": "Imma", "property": "altermagnetism and spin splitting", "method": {"name": "r²SCAN+U (U = 1 eV on Cr)", "program": "dft", "known_error": "Its classing of a given order agreed with a second analysis for all 137 antiferromagnets in our tests, so it is as sure as the calculated order and structure."}, "notes": ["These values belong to the calculated collinear order, which may well not be the real one, and another order would have others.", "The remaining notes are on the crystal's structure and ground state.", "In our tests on oxides, the gap in r²SCAN with a U missed measured ones by 0.5 eV on average, and was about as often too wide as too narrow.", "r²SCAN+U can choose the wrong magnetic order, or give one to a crystal that really has none."], "values": {"is_altermagnet": false, "largest_spin_moment_within_a_sphere_μB": 2.45, "best_other_order_less_best_altermagnet_meV_per_magnetic_atom": -1.2}, "structure": {"cell": {"a": 5.895, "b": 5.868, "c": 8.363}, "sites": [["Zn", "4e", 0, 0.25, 0.6248], ["Ga", "4c", 0.25, 0.25, 0.25], ["Cr", "4a", 0, 0, 0], ["O", "8h", 0, 0.023, 0.2383], ["O", "8i", 0.2288, 0.25, 0.0129]], "relaxed_in": "r²SCAN+U (U = 1 eV on Cr)", "starting_structure": "a calculated one from the Alexandria database"}, "ground_state": {"method": "r²SCAN+U", "program": "dft", "energy_above_hull_meV_per_atom": 4, "magnetic_order": "antiferromagnetic"}, "notes_on_the_results": {"notes": ["In the calculated order, spins are opposed in all of the Cr–Cr pairs at 2.93 Å. The real crystal's pattern can be another.", "It isn't an altermagnet, since a translation takes one spin's atoms to the other's, which makes the two spins' bands the same at every k-point. Of the orders that were searched, the best altermagnet lies 1.2 meV per Cr higher. That compares the best order of each sort on the structure and k-points of the search's rougher runs, and so leaves out what each gains by relaxing."]}}